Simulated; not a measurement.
{"formula": "Na3MnH8", "space_group": "I-42m", "property": "band gap", "method": {"name": "HSE06, without phonons or spin–orbit coupling, but for the values that name the coupling", "program": "dft", "known_error": "In our tests on eight compounds of Cr, Fe, Co or Ni without moments, HSE06's gap was always wider than the measured one, by 0.5 to 2.3 eV, about as much as it lay above plain r²SCAN's."}, "notes": ["Coordinates of k are in the reciprocal axes of the conventional cell."], "values": {"band_gap_eV": 3.43, "gap_type": "indirect", "valence_top_at": "zone-boundary point k = (0.5, 0.5, 0)", "conduction_bottom_at": "zone-boundary point k = (0, 0, 1)", "least_direct_gap_eV": 3.81, "least_direct_gap_at": "zone-boundary point k = (0.5, 0.5, 0)", "band_gap_with_spin_orbit_eV": 3.43}, "structure": {"cell": {"a": 5.432, "c": 7.126}, "sites": [["Na", "2a", 0, 0, 0], ["Na", "4d", 0, 0.5, 0.25], ["Mn", "2b", 0, 0, 0.5], ["H", "8i", 0.1134, 0.1134, 0.3217], ["H", "8i", 0.202, 0.202, 0.551]], "relaxed_in": "r²SCAN", "starting_structure": "a guess, made by putting other elements into another crystal's structure, and relaxing or resizing it with learned potentials"}, "ground_state": {"method": "r²SCAN", "program": "dft", "energy_above_hull_meV_per_atom": 4, "band_gap_eV": 1.82, "magnetic_order": "none"}, "notes_on_the_results": {"notes": ["Spin–orbit coupling doesn't change the gap in r²SCAN on this structure, and so is taken not to change HSE06's.", "The remaining notes are on the crystal's structure and ground state.", "The crystal's relaxation began in space group C2 with 12 atoms in the primitive cell, and ended within 0.03 Å of the higher symmetry of space group I-42m."]}, "run_times": {"this_property": ["HSE06 single point with band energies (12 atoms, 105 k-points, bands at 6 k-points): 9 s on 16 vCPUs (AMD EPYC).", "r²SCAN+SOC single point with band energies (12 atoms, 105 k-points, with a search for the band edges over many further k-points): 18 s on 16 vCPUs (Intel Xeon).", "Together these used 7.2 vCPU-minutes.", "Of these, the runs added for a study of the band edges with spin–orbit coupling (methods run: r²SCAN+SOC) used 4.8 vCPU-minutes.", "A calculation may also rest on runs that weren't added for it."]}}